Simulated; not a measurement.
{"formula": "LiSm2FeO6", "space_group": "R-3", "property": "Mössbauer parameters", "of": {"nucleus": "57Fe"}, "method": {"name": "r²SCAN", "program": "our DFT code", "known_error": ""}, "notes": ["The parameters are for atoms at rest. Velocities are for the γ ray of 14.41 keV. They are calculated without the U, on the structure and in the magnetic order that r²SCAN+U gave. The splitting has the sign of eQVzz, for the excited level's tabulated quadrupole moment Q of +160 mb (Stone, IAEA, INDC(NDS)-0833, 2021).", "The isomer shift is against α-iron, at room temperature, from the density at the nucleus by a straight line that is fitted to the measured shifts of 37 sites. It puts iron(III) oxides about 0.1 mm/s too high, and high-spin iron(II) salts as much too low. A negative field opposes the moment. The field isn't given as a value for a crystal with a gap, or with O, S, F, Cl or Br, since in high-spin iron(III) salts the functional gives only about 55% of the measured one, and in high-spin iron(II) salts the orbital and dipolar parts, which are left out, can cancel most of it. Any hyperfine field from the 4f moments of Sm is left out.", "The gradients are those of the magnetic state, whose order, uneven filling of the orbitals or slight distortion can give a site a gradient or an asymmetry that the structure's symmetry forbids.", "The remaining notes are on the crystal's structure and ground state.", "Sm is calculated as trivalent, with its 4f electrons held in the core, so their moment and levels are left out. Its PAW file is pslibrary's, regenerated with an added f projector that was set by agreement with VASP.", "Sm's empty 4f level may really lie below the conduction band, and narrow the gap.", "In our tests on oxides, the gap in r²SCAN with a U missed measured ones by 0.5 eV on average, and was about as often too wide as too narrow.", "r²SCAN+U can choose the wrong magnetic order, or give one to a crystal that really has none."], "structure": {"cell": {"a": 5.408, "c": 12.647}, "sites": [["Li", "3a", 0, 0, 0], ["Sm", "6c", 0, 0, 0.2503], ["Fe", "3b", 0, 0, 0.5], ["O", "18f", 0.0192, 0.439, 0.2489]], "relaxed_in": "r²SCAN+U (U = 2.5 eV on Fe)", "starting_structure": "a guess, made by putting other elements into another crystal's structure, and relaxing or resizing it with learned potentials"}, "values": {"sites": {"Fe": {"isomer_shift_mm_per_s": -0.36, "quadrupole_splitting_mm_per_s": 0.08, "Vzz_1e21_V_per_m2": 0.45, "asymmetry": 0.16, "Vzz_axis": "along c", "contact_hyperfine_field_T": null, "spin_moment_in_atomic_sphere_μB": 2.39}}}, "ground_state": {"method": "r²SCAN+U", "program": "our DFT code", "energy_above_hull_meV_per_atom": 8, "magnetic_order_without_4f_moments": "antiferromagnetic"}, "notes_on_the_results": {"notes": ["At Fe the calculation gives a contact hyperfine field of −12.1 T.", "By Löwdin's projections, Fe's d orbitals hold 5.91 electrons, and dxy + dx²−y² − (dxz + dyz)/2 − dz² is −0.02, with z along the axis of Vzz. These counts move charge from anions to cations, so they compare only between sites with like neighbours, and to about 0.03 electron. A positive imbalance makes Vzz more positive, but uneven p orbitals, which aren't counted, often outweigh it."]}, "run_times": {"this_property": ["Our DFT code, r²SCAN single point, 2 runs (20 atoms, spin-polarised): 11 s (192 k-points) and 13 s (48 k-points) on 16 vCPUs.", "Our DFT code, r²SCAN single point with electric field gradients (20 atoms, 192 k-points, spin-polarised): 12 s on 16 vCPUs (AMD EPYC).", "Our DFT code, r²SCAN single point (20 atoms, 192 k-points, spin-polarised): 34 s on 16 vCPUs (Intel Xeon).", "Together these used 19 vCPU-minutes."]}}